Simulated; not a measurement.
{"subject": "Diffusion of one Co adatom on Ag(111) under 1.5% of biaxial compression", "series": ["Adatoms on Ag(111) under 1.5% of biaxial compression, in which the adatom changes", "Co adatoms on Ag(111), under strain, in which the biaxial strain changes"], "substrate": "The cell has Ag₆₄ and one adatom, in 11.36 × 11.36 Å at 60°, and is 22.6 Å high. It was cut from the fcc crystal (a = 4.077 Å in r²SCAN+rVV10), with close-packed rows along x, and its lowest 32 atoms are held. The clean slab was relaxed in each semilocal method, also from one random shake, which found nothing lower by over 0.02 eV. No other reconstruction was tried, whatever the real face does.", "method": {"r²SCAN+rVV10": "Plane-wave PAW in the DFT code, with a cutoff of 510 eV (the middle of a smooth one), 3 × 3 k-points centred on Γ, Gaussian smearing of 0.15 eV extrapolated to zero, and a dipole correction. Spin is collinear, with a free moment. Each site and saddle is converged to 0.03 eV/Å on DFT's own forces, and each saddle's DFT curvature along its path is negative or nearly zero, unless a doubt says otherwise. Forces had an SCF tolerance of 1e-6 eV an atom, which is looser than the default. Each energy had the default, and the program's search for lower electronic states.", "PBEsol": "Converged in the same way at its own lattice constant (-0.6%), with a cutoff of 420 eV. Its points began at r²SCAN+rVV10's, and it had no search of its own for other sites or paths.", "RPBE": "Converged in the same way at its own lattice constant (+3.3%), with a cutoff of 420 eV. Its points began at r²SCAN+rVV10's, and it had no search of its own for other sites or paths.", "search": "The learned potential PET-OMat-S v1.0.0, corrected to this case's 14 r²SCAN+rVV10 points, proposed the structures. From 6 unlike places it found 2 sites and traced 1 path between sites, and 4 exchanges with one surface atom, of which DFT followed the lowest if it came within about 0.6 eV of the hops. Every energy here is DFT's, but which sites a saddle joins, and the stability of each point in other directions, rest on that corrected potential. An exchange that DFT didn't follow can still end far below the adatom's lowest site.", "left_out": "The energies have no zero-point or thermal part, and no spin–orbit coupling. The cell is neutral, and the surface has no defects but those named."}, "known_errors": ["No measurement on a strained, capped, alloyed or partly covered metal was compared. Against 87 measured barriers on flat faces, mostly of metals, r²SCAN+rVV10's median error is 26% (0.08 eV), more often too high than too low, which misses our mark of 20%. Between cases that share an adatom or a substrate and differ by over 0.1 eV, it has the right order in 169 of 186 pairs, with a mean error of 47% of the mean difference. The measurements have errors too, and those of different laboratories sometimes differ severalfold. On the 67 that all three have, the median errors are 25% in r²SCAN+rVV10, 26% in PBEsol and 19% in RPBE.", "Against 26 measured adsorption energies of metal atoms, nearly all on metals, r²SCAN+rVV10's median error is 26% (0.53 eV; always guessing the measured median gives 15%), and it binds too strongly in 21. That misses our mark of 10%.", "A harder search from other starts, begun on another potential, was made for 24 random cases of this sort. It changed none of 31 barriers by over 0.03 eV, and 2 more had a value in only one of the searches. Rearranged structures are only met by chance, and it met one over 0.1 eV below the usual search's lowest in 1 of those cases. In one its lowest site was 1.6 eV (20%) higher.", "In 15 random cases on flat metals, two more layers with a finer k-mesh and more vacuum changed barriers by a mean of 0.01 eV (2% of their mean size) and at most 0.03 eV, and adsorption energies by a mean of 0.04 eV (1% or less of their mean size) and at most 0.14 eV. In 1 case the larger cell gave no barrier. In one more the two cells' lowest sites were unlike structures, 2.8 eV apart.", "In 11 random cases on flat metals, a wider cell changed barriers by a mean of 0.01 eV (3% of their mean size) and at most 0.07 eV, and adsorption energies by a mean of 0.04 eV (1% of their mean size) and at most 0.11 eV. In one more the two cells' lowest sites were unlike structures, 1.1 eV apart."], "meanings": "An adsorption energy is from the clean slab and the free atom, and is negative where the atom binds. A barrier for hopping is the highest saddle on the lowest route that was found from the adatom's lowest site to a copy of it, less that site's energy. A structure counts as rearranged, and not as a site, if an atom of the slab has left its place, or if the adatom lies over 2 Å below where it would touch the slab from above (by covalent radii).", "energies_eV": {"barrier for hopping, in the easiest direction": {"r²SCAN+rVV10": 0.052, "PBEsol": 0.067, "RPBE": 0.044}, "adsorption energy": {"r²SCAN+rVV10": -2.533, "PBEsol": -2.75, "RPBE": -1.813}}, "agreement_between_methods": ["The barrier for hopping spans 0.023 eV among these 3 methods, or 42% of their mean size.", "The adsorption energy spans 0.937 eV among these 3 methods, or 40% of their mean size.", "They agree on the sign of each energy that more than one of them gives."], "rates_per_second": {"about": "At 25, 100, 250 and 400 °C, for crossing one copy of that saddle from the site that its barrier counts from, by transition-state theory with no tunnelling or recrossing. Every method takes r²SCAN+rVV10's prefactors, which treat the adatom alone, on a held slab, as a quantum harmonic oscillator. The prefactors haven't been checked against measurements, and an error of 0.1 eV in a barrier changes a rate 49-fold at 25 °C and 5.6-fold at 400 °C.", "hopping, in the easiest direction": {"prefactor": "2.1e12, 2.1e12, 2.1e12, 2.1e12 (from vibrations of 2.8, 2.8 and 5.3 THz at the site, and 3.6 and 5.3 THz across the saddle)", "note": "The barrier is under 3 kT from 25 °C in r²SCAN+rVV10, PBEsol and RPBE. The motion is then no longer by separate hops, and the rate is only a scale.", "r²SCAN+rVV10": "2.8e11, 4.1e11, 6.6e11, 8.5e11", "PBEsol": "1.5e11, 2.6e11, 4.7e11, 6.6e11", "RPBE": "3.8e11, 5.3e11, 7.9e11, 9.8e11", "fastest_over_slowest": "2.4, 2, 1.7, 1.5"}}, "routes_in_r²SCAN+rVV10": {"barrier for hopping, in the easiest direction": "Routes of this height span the whole plane. On the corrected potential one of them has 2 moves, of 1.6 and 1.6 Å, and advances by (-1.4, 2.5) Å."}, "sites_and_saddles_in_r²SCAN+rVV10": {"lowest site": {"place": "an fcc hollow (above no atom of the second layer)", "nearest_neighbours_A": "3 Ag at 2.56", "height_over_the_clean_slab's_outermost_atom_A": 1.91, "most_displaced_atom_of_the_slab": "Ag, by 0.05 Å", "adatom's_Bader_charge_e": 0.22, "adatom's_Hirshfeld_moment_muB": 2.14, "cell's_moment_muB": 2.11, "change_in_the_work_function_eV": -0.38, "atoms_around_the_adatom_A": "Co 0.00 0.00 0.00; Ag 0.00 1.68 -1.93; Ag -1.45 -0.84 -1.93; Ag 1.46 -0.84 -1.93; Ag -2.83 1.63 -1.89; Ag 2.84 1.63 -1.89; Ag 0.00 -3.28 -1.89"}, "saddle of the hop": {"energy_over_the_lowest_site_eV": 0.052, "place": "a bridge", "nearest_neighbours_A": "2 Ag at 2.51, 1 Ag at 2.95, 1 Ag at 2.99", "height_over_the_clean_slab's_outermost_atom_A": 1.89, "most_displaced_atom_of_the_slab": "Ag, by 0.14 Å", "adatom's_Bader_charge_e": 0.22, "adatom's_Hirshfeld_moment_muB": 2.16, "cell's_moment_muB": 2.11, "change_in_the_work_function_eV": -0.37, "adatom's_rough_share_of_the_motion_along_the_path": 0.97, "atoms_around_the_adatom_A": "Co 0.00 0.00 0.00; Ag -0.73 -1.33 -1.99; Ag 0.79 1.30 -1.99; Ag -2.03 1.17 -1.78; Ag 2.09 -1.20 -1.78; Ag -3.54 -1.25 -1.89; Ag -0.69 3.70 -1.89; Ag 3.60 1.22 -1.89; Ag 0.74 -3.73 -1.89"}, "other site 1": {"energy_over_the_lowest_site_eV": 0.003, "place": "an hcp hollow (above an atom of the second layer)", "nearest_neighbours_A": "3 Ag at 2.56", "height_over_the_clean_slab's_outermost_atom_A": 1.92, "most_displaced_atom_of_the_slab": "Ag, by 0.04 Å", "adatom's_Bader_charge_e": 0.22, "adatom's_Hirshfeld_moment_muB": 2.14, "cell's_moment_muB": 2.11, "change_in_the_work_function_eV": -0.38, "atoms_around_the_adatom_A": "Co 0.00 0.00 0.00; Ag -1.45 0.84 -1.94; Ag 0.00 -1.68 -1.94; Ag 1.46 0.84 -1.94; Ag -2.83 -1.63 -1.90; Ag 2.84 -1.63 -1.90; Ag 0.00 3.28 -1.90"}}, "clean_surface": {"work_function_eV": {"r²SCAN+rVV10": 4.55, "PBEsol": 4.66, "RPBE": 4.27}, "top_layer's_d_band_centre_from_the_Fermi_level_eV": {"r²SCAN+rVV10": {"Ag": -4.51}}}, "free_atom": {"moment_muB": {"r²SCAN+rVV10": 3.0, "PBEsol": 3.0, "RPBE": 3.0}}, "run_times": ["r²SCAN+rVV10 relaxation of a bulk metal in the DFT code (1 atoms): 8 s on 8 vCPUs (AMD EPYC).", "r²SCAN+rVV10 relaxation of a clean slab (64 atoms): 290 s on 16 vCPUs (AMD EPYC).", "search for sites and paths on the learned potential PET-OMat-S v1.0.0 (65 atoms): 70 s on 8 vCPUs (Intel Xeon).", "r²SCAN+rVV10 single points that steer the search in the DFT code, 5 runs (65 atoms): 332 to 1,140 s each on 16 vCPUs (AMD EPYC, AMD EPYC 9755, Intel Xeon).", "search for sites and paths on the learned potential PET-OMat-S v1.0.0, corrected to the DFT points so far, 2 runs (65 atoms): 104 to 143 s each on 8 vCPUs (AMD EPYC, Intel Xeon).", "r²SCAN+rVV10 points that settle a minimum, and its search for lower states, in the DFT code, 2 runs (65 atoms): 636 to 702 s each on 16 vCPUs (AMD EPYC).", "r²SCAN+rVV10 points that settle a saddle, and its search for lower states, in the DFT code (65 atoms): 1,428 s on 16 vCPUs (AMD EPYC).", "r²SCAN+rVV10 single point of a clean slab, with the search for lower states, in the DFT code (64 atoms): 1,291 s on 16 vCPUs (Intel Xeon).", "r²SCAN+rVV10 states of a free atom in the DFT code (1 atoms): 152 s on 8 vCPUs (AMD EPYC).", "r²SCAN+rVV10 single points for the adatom's vibrations in the DFT code, 2 runs (65 atoms): 2,055 to 5,653 s each on 16 vCPUs (Intel Xeon).", "PBEsol relaxation of a bulk metal in the DFT code (1 atoms): 8 s on 8 vCPUs (AMD EPYC).", "PBEsol relaxation of a clean slab, 2 runs (64 atoms): 42 to 643 s each on 16 vCPUs (Intel Xeon).", "PBEsol single point of a clean slab, with the search for lower states, in the DFT code (64 atoms): 177 s on 16 vCPUs (AMD EPYC).", "PBEsol states of a free atom in the DFT code (1 atoms): 26 s on 8 vCPUs (AMD EPYC).", "PBEsol points that settle a minimum, and its search for lower states, in the DFT code, 2 runs (65 atoms): 225 to 459 s each on 16 vCPUs (AMD EPYC, Intel Xeon).", "PBEsol points that settle a saddle, and its search for lower states, in the DFT code (65 atoms): 1,321 s on 16 vCPUs (Intel Xeon).", "RPBE relaxation of a bulk metal in the DFT code (1 atoms): 8 s on 8 vCPUs (AMD EPYC).", "RPBE relaxation of a clean slab, 2 runs (64 atoms): 30 to 497 s each on 16 vCPUs (AMD EPYC 9755).", "RPBE single point of a clean slab, with the search for lower states, in the DFT code (64 atoms): 641 s on 16 vCPUs (Intel Xeon).", "RPBE states of a free atom in the DFT code (1 atoms): 30 s on 8 vCPUs (AMD EPYC).", "RPBE points that settle a minimum, and its search for lower states, in the DFT code, 2 runs (65 atoms): 573 to 636 s each on 16 vCPUs (Intel Xeon).", "RPBE points that settle a saddle, and its search for lower states, in the DFT code (65 atoms): 1,100 s on 16 vCPUs (AMD EPYC)."]}